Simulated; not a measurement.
{"material": "Au(001) on Si-ended RuSi(111) (caesium chloride structure)", "family": "metal films on silicides and a germanide", "design": {"metal": "Au(001)", "substrate": "RuSi(111):Si"}, "interface": "Au(001) on Si-ended RuSi(111) (caesium chloride structure)", "metal_structure": "fcc", "model": "A clean film on a clean face, at 0 K. It is strained to a common cell with at least six of its atoms to a layer, and never to a smaller one or a multiple of that, even where the two lattices match, so it usually meets the face at many different sites. The work of adhesion is the work to part them, or twice the metal's surface energy if that is less. The contact angle follows from it by the Young–Dupré equation.", "method": "r²SCAN+rVV10 with PAW at 450 eV, in the DFT code. The learned potential PET-MAD searched for the face's reconstruction and the film's placing, and DFT relaxed the lowest that it found, with the ceramic's lower half held and the film's outer layers rigid. There is no dipole correction. The metal's surface energy is for the film's own strain, by r²SCAN+rVV10, with its own PAW datasets and a smooth cutoff centred on 420 eV. The crystal was strained in the plane as the film is, and its planes' spacing was relaxed. A slab of eight such planes, with one cell in the plane and so no room to reconstruct, was relaxed, and counted from that crystal. With no strain that method gives 1.38 J/m², against 1.39 at 450 eV in the DFT code. Each material's crystal, the ceramic's surface energy and an insulator's band edges were calculated once beforehand, and aren't among this design's timed runs. The crystals and edges are from the DFT code, and a surface energy whose method isn't given above is from the DFT code.", "check_against_measurements": {"summary": "No measurement of wetting was found for these crystals, so the values are unchecked. On insulating oxides and halides, the same method's changes were 0.73 J/m² off, against 0.84 for predicting none.", "properties": {}}, "warnings": ["This face's ending names its highest atoms, or an ionic crystal's highest cation, which needn't make up its whole outer plane."], "caution": "Some of these results are doubtful; see the notes after them.", "work_of_adhesion_J_per_m2": 2.5, "work_to_part_J_per_m2": 2.5, "work_to_part_before_sides_relax_J_per_m2": 2.74, "work_to_part_by_PET_MAD_J_per_m2": 1.94, "given_back_as_sides_relax_J_per_m2": {"film": 0.14, "ceramic": 0.1}, "contact_angle_degrees": 19, "metal_surface_energy_J_per_m2": 1.29, "ceramic_surface_energy_mean_of_both_faces_J_per_m2": 2.55, "first_layer_above_highest_ceramic_atom_angstrom": 1.81, "first_layer_to_nearest_ceramic_atom": {"Au–Ru": {"least_angstrom": 2.85, "mean_angstrom": 3.11, "film_atoms": 15, "film_atoms_near_the_least": 11, "near_means_within_angstrom": 0.35}, "Au–Si": {"least_angstrom": 2.33, "mean_angstrom": 2.47, "film_atoms": 15, "film_atoms_near_the_least": 14, "near_means_within_angstrom": 0.35}}, "in_the_top_angstrom_of_a_cell_of_the_bare_face": "1 Si and 1 Ru", "area_angstrom2": 117.2, "film_principal_strains": [-0.0172, -0.0543], "angle_as_laid_between_film_shortest_in_plane_bond_and_face_shortest_repeat_degrees": 0.0, "k_mesh": [3, 2, 1], "crystals": ["RuSi is indexed in Pm-3m, with a = 2.908 Å, as DFT relaxed it. It started from the Materials Project's entry mp-381, which PET-MAD relaxed first."], "structure_relaxed_by_PET_MAD": {"cell_angstrom": [[8.225, 0.0, 0.0], [0.0, 14.247, 0.0], [0.0, 0.0, 26.803]], "elements": ["Ru", "Ru", "Ru", "Ru", "Ru", "Ru", "Ru", "Ru", "Si", "Si", "Si", "Si", "Si", "Si", "Si", "Si", "Ru", "Ru", "Ru", "Ru", "Ru", "Ru", "Ru", "Ru", "Si", "Si", "Si", "Si", "Si", "Si", "Si", "Si", "Ru", "Ru", "Ru", "Ru", "Ru", "Ru", "Ru", "Ru", "Si", "Si", "Si", "Si", "Si", "Si", "Si", "Si", "Ru", "Ru", "Ru", "Ru", "Ru", "Ru", "Ru", "Ru", "Si", "Si", "Si", "Si", "Si", "Si", "Si", "Si", "Ru", "Ru", "Ru", "Ru", "Ru", "Ru", "Ru", "Ru", "Si", "Si", "Si", "Si", "Si", "Si", "Si", "Si", "Au", "Au", "Au", "Au", "Au", "Au", "Au", "Au", "Au", "Au", "Au", "Au", "Au", "Au", "Au", "Au", "Au", "Au", "Au", "Au", "Au", "Au", "Au", "Au", "Au", "Au", "Au", "Au", "Au", "Au", "Au", "Au", "Au", "Au", "Au", "Au", "Au", "Au", "Au", "Au", "Au", "Au", "Au", "Au", "Au", "Au", "Au", "Au", "Au", "Au", "Au", "Au", "Au", "Au", "Au", "Au", "Au", "Au", "Au", "Au"], "positions_angstrom": [[4.113, 9.498, 5.5], [6.169, 13.06, 5.5], [4.113, 2.374, 5.5], [6.169, 5.936, 5.5], [8.225, 9.498, 5.5], [2.056, 13.06, 5.5], [8.225, 2.374, 5.5], [2.056, 5.936, 5.5], [8.225, 7.123, 6.13], [2.056, 10.685, 6.13], [8.225, -0.0, 6.13], [2.056, 3.562, 6.13], [4.113, 7.123, 6.13], [6.169, 10.685, 6.13], [4.113, -0.0, 6.13], [6.169, 3.562, 6.13], [2.056, 8.311, 7.111], [4.113, 11.872, 7.111], [2.056, 1.187, 7.111], [4.113, 4.749, 7.111], [6.169, 8.311, 7.111], [-0.0, 11.872, 7.111], [6.169, 1.187, 7.111], [-0.0, 4.749, 7.111], [4.113, 9.498, 7.823], [6.169, 13.06, 7.823], [4.113, 2.374, 7.823], [6.169, 5.936, 7.823], [0.0, 9.498, 7.823], [2.056, 13.06, 7.823], [0.0, 2.374, 7.823], [2.056, 5.936, 7.823], [0.0, 7.123, 8.686], [2.056, 10.685, 8.686], [0.0, 0.0, 8.686], [2.056, 3.562, 8.686], [4.113, 7.123, 8.686], [6.169, 10.685, 8.686], [4.113, 0.0, 8.686], [6.169, 3.562, 8.686], [2.046, 8.313, 9.529], [4.111, 11.881, 9.462], [2.042, 1.182, 9.497], [4.111, 4.749, 9.498], [6.176, 8.314, 9.529], [-0.002, 11.88, 9.525], [6.181, 1.182, 9.496], [-0.001, 4.735, 9.51], [4.11, 9.456, 10.335], [6.205, 13.06, 10.314], [4.11, 2.388, 10.314], [6.191, 5.95, 10.38], [-0.002, 9.505, 10.364], [2.018, 13.061, 10.316], [0.0, 2.363, 10.335], [2.03, 5.949, 10.38], [-0.002, 7.108, 11.33], [2.03, 10.7, 11.308], [-0.001, -0.0, 11.276], [2.072, 3.537, 11.244], [4.111, 7.136, 11.124], [6.191, 10.701, 11.308], [4.11, 0.027, 11.222], [6.149, 3.538, 11.244], [2.052, 8.318, 12.075], [4.11, 11.876, 11.851], [2.083, 1.182, 11.961], [4.11, 4.786, 11.978], [6.166, 8.32, 12.073], [-0.003, 11.892, 12.062], [6.138, 1.182, 11.956], [-0.004, 4.658, 12.026], [4.11, 9.633, 12.717], [6.019, 13.126, 12.743], [4.113, 2.42, 12.765], [6.209, 5.8, 12.807], [-0.003, 9.515, 12.75], [2.201, 13.125, 12.744], [-0.005, 2.291, 12.838], [2.01, 5.8, 12.807], [12.335, 23.878, 15.072], [12.335, 21.273, 13.815], [12.332, 18.333, 14.74], [12.325, 15.421, 14.844], [12.334, 26.804, 14.607], [9.636, 24.002, 14.704], [9.688, 21.261, 14.851], [9.578, 18.428, 14.644], [9.596, 15.522, 14.719], [9.56, 26.817, 14.86], [15.034, 24.002, 14.703], [14.978, 21.262, 14.852], [15.086, 18.429, 14.648], [15.056, 15.52, 14.716], [15.11, 26.818, 14.859], [13.713, 25.457, 17.045], [13.714, 22.548, 17.12], [13.691, 19.726, 16.977], [13.708, 16.92, 17.008], [13.701, 14.056, 16.984], [10.96, 25.458, 17.045], [10.958, 22.548, 17.12], [10.974, 19.727, 16.975], [10.946, 16.922, 17.009], [10.96, 14.057, 16.987], [8.224, 25.425, 17.036], [8.223, 22.592, 17.008], [8.22, 19.769, 17.034], [8.214, 16.936, 16.947], [8.218, 14.096, 17.042], [12.336, 24.02, 19.253], [12.336, 21.17, 19.253], [12.336, 18.321, 19.253], [12.336, 15.472, 19.253], [12.336, 26.869, 19.253], [9.594, 24.02, 19.253], [9.594, 21.17, 19.253], [9.594, 18.321, 19.253], [9.594, 15.472, 19.253], [9.594, 26.869, 19.253], [15.078, 24.02, 19.253], [15.078, 21.17, 19.253], [15.078, 18.321, 19.253], [15.078, 15.472, 19.253], [15.078, 26.869, 19.253], [13.707, 25.444, 21.303], [13.707, 22.595, 21.303], [13.707, 19.746, 21.303], [13.707, 16.896, 21.303], [13.707, 14.047, 21.303], [10.965, 25.444, 21.303], [10.965, 22.595, 21.303], [10.965, 19.746, 21.303], [10.965, 16.896, 21.303], [10.965, 14.047, 21.303], [8.223, 25.444, 21.303], [8.223, 22.595, 21.303], [8.223, 19.746, 21.303], [8.223, 16.896, 21.303], [8.223, 14.047, 21.303]]}, "structure_relaxed_by_DFT": {"cell_angstrom": [[8.225, 0.0, 0.0], [0.0, 14.247, 0.0], [0.0, 0.0, 26.803]], "elements": ["Ru", "Ru", "Ru", "Ru", "Ru", "Ru", "Ru", "Ru", "Si", "Si", "Si", "Si", "Si", "Si", "Si", "Si", "Ru", "Ru", "Ru", "Ru", "Ru", "Ru", "Ru", "Ru", "Si", "Si", "Si", "Si", "Si", "Si", "Si", "Si", "Ru", "Ru", "Ru", "Ru", "Ru", "Ru", "Ru", "Ru", "Si", "Si", "Si", "Si", "Si", "Si", "Si", "Si", "Ru", "Ru", "Ru", "Ru", "Ru", "Ru", "Ru", "Ru", "Si", "Si", "Si", "Si", "Si", "Si", "Si", "Si", "Ru", "Ru", "Ru", "Ru", "Ru", "Ru", "Ru", "Ru", "Si", "Si", "Si", "Si", "Si", "Si", "Si", "Si", "Au", "Au", "Au", "Au", "Au", "Au", "Au", "Au", "Au", "Au", "Au", "Au", "Au", "Au", "Au", "Au", "Au", "Au", "Au", "Au", "Au", "Au", "Au", "Au", "Au", "Au", "Au", "Au", "Au", "Au", "Au", "Au", "Au", "Au", "Au", "Au", "Au", "Au", "Au", "Au", "Au", "Au", "Au", "Au", "Au", "Au", "Au", "Au", "Au", "Au", "Au", "Au", "Au", "Au", "Au", "Au", "Au", "Au", "Au", "Au"], "positions_angstrom": [[4.113, 9.498, 5.5], [6.169, 13.06, 5.5], [4.113, 2.374, 5.5], [6.169, 5.936, 5.5], [8.225, 9.498, 5.5], [2.056, 13.06, 5.5], [8.225, 2.374, 5.5], [2.056, 5.936, 5.5], [8.225, 7.123, 6.13], [2.056, 10.685, 6.13], [8.225, -0.0, 6.13], [2.056, 3.562, 6.13], [4.113, 7.123, 6.13], [6.169, 10.685, 6.13], [4.113, -0.0, 6.13], [6.169, 3.562, 6.13], [2.056, 8.311, 7.111], [4.113, 11.872, 7.111], [2.056, 1.187, 7.111], [4.113, 4.749, 7.111], [6.169, 8.311, 7.111], [-0.0, 11.872, 7.111], [6.169, 1.187, 7.111], [-0.0, 4.749, 7.111], [4.113, 9.498, 7.823], [6.169, 13.06, 7.823], [4.113, 2.374, 7.823], [6.169, 5.936, 7.823], [0.0, 9.498, 7.823], [2.056, 13.06, 7.823], [0.0, 2.374, 7.823], [2.056, 5.936, 7.823], [0.0, 7.123, 8.686], [2.056, 10.685, 8.686], [0.0, 0.0, 8.686], [2.056, 3.562, 8.686], [4.113, 7.123, 8.686], [6.169, 10.685, 8.686], [4.113, 0.0, 8.686], [6.169, 3.562, 8.686], [2.042, 8.316, 9.51], [4.113, 11.879, 9.436], [2.043, 1.182, 9.479], [4.113, 4.759, 9.48], [6.183, 8.316, 9.51], [0.0, 11.876, 9.506], [6.182, 1.182, 9.478], [0.0, 4.74, 9.498], [4.112, 9.461, 10.319], [6.205, 13.065, 10.318], [4.112, 2.399, 10.31], [6.195, 5.954, 10.379], [0.0, 9.506, 10.347], [2.02, 13.066, 10.318], [0.001, 2.361, 10.357], [2.031, 5.954, 10.379], [-0.0, 7.114, 11.274], [2.027, 10.701, 11.236], [0.0, 0.01, 11.22], [2.064, 3.544, 11.196], [4.112, 7.146, 11.109], [6.198, 10.702, 11.236], [4.112, 0.031, 11.172], [6.161, 3.545, 11.196], [2.047, 8.338, 12.011], [4.113, 11.876, 11.805], [2.095, 1.187, 11.92], [4.113, 4.788, 11.934], [6.178, 8.337, 12.011], [0.0, 11.895, 11.995], [6.131, 1.188, 11.916], [-0.0, 4.677, 11.983], [4.114, 9.64, 12.694], [6.006, 13.138, 12.745], [4.115, 2.448, 12.748], [6.197, 5.794, 12.806], [-0.001, 9.54, 12.749], [2.22, 13.137, 12.746], [-0.004, 2.336, 12.871], [2.028, 5.794, 12.806], [12.335, 23.872, 15.027], [12.337, 21.314, 13.764], [12.338, 18.329, 14.735], [12.327, 15.353, 14.725], [12.335, 26.749, 14.585], [9.634, 23.992, 14.708], [9.706, 21.244, 14.835], [9.593, 18.386, 14.602], [9.602, 15.503, 14.686], [9.557, 26.8, 14.832], [15.036, 23.991, 14.706], [14.967, 21.243, 14.836], [15.083, 18.386, 14.602], [15.054, 15.504, 14.685], [15.112, 26.8, 14.833], [13.71, 25.455, 16.965], [13.712, 22.539, 17.039], [13.694, 19.709, 16.901], [13.712, 16.9, 16.906], [13.697, 14.052, 16.907], [10.96, 25.456, 16.964], [10.959, 22.54, 17.039], [10.979, 19.71, 16.9], [10.953, 16.902, 16.906], [10.967, 14.052, 16.908], [8.222, 25.414, 16.961], [8.223, 22.58, 16.932], [8.224, 19.747, 16.914], [8.22, 16.926, 16.879], [8.219, 14.1, 16.946], [12.333, 24.01, 19.118], [12.333, 21.161, 19.118], [12.333, 18.312, 19.118], [12.333, 15.462, 19.118], [12.333, 26.86, 19.118], [9.592, 24.01, 19.118], [9.592, 21.161, 19.118], [9.592, 18.312, 19.118], [9.592, 15.462, 19.118], [9.592, 26.86, 19.118], [15.075, 24.01, 19.118], [15.075, 21.161, 19.118], [15.075, 18.312, 19.118], [15.075, 15.462, 19.118], [15.075, 26.86, 19.118], [13.704, 25.435, 21.168], [13.704, 22.586, 21.168], [13.704, 19.736, 21.168], [13.704, 16.887, 21.168], [13.704, 14.038, 21.168], [10.962, 25.435, 21.168], [10.962, 22.586, 21.168], [10.962, 19.736, 21.168], [10.962, 16.887, 21.168], [10.962, 14.038, 21.168], [8.221, 25.435, 21.168], [8.221, 22.586, 21.168], [8.221, 19.736, 21.168], [8.221, 16.887, 21.168], [8.221, 14.038, 21.168]]}, "notes_on_the_results": {"warnings": ["The first layer has been pulled out of shape. For 1 of its 15 Au, the nearest atom of the film's other layers is 3.76 Å away, against 2.85 Å as it was laid. Parting the film just behind that layer wasn't calculated.", "To fit the cell, the film's area is reduced by over 5%. The metal's surface energy is that strained film's. The comparison with measurements used unstrained ones, so it doesn't test this one.", "The work to part, the contact angle and any cap on the work of adhesion are the strained film's too. A thick film or a drop would shed the strain, and its values would need a less strained cell.", "In every placing that PET-MAD tried, some atom left its layer, so this interface is not abrupt."]}, "run_times": ["search of a film's placings with PET-MAD (140 atoms): 104 s on 16 vCPUs (AMD EPYC).", "r²SCAN+rVV10 relaxation of a slab, 5 runs (60 to 140 atoms): 90 to 836 s each on 16 vCPUs (Intel Xeon).", "r²SCAN+rVV10 relaxation of a metal's crystal and slab, 2 runs (8 atoms): 32 to 34 s each on 16 vCPUs (AMD EPYC, Intel Xeon)."]}